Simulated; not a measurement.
{"formula": "Ce2Ni5Zn2", "space_group": "R-3m", "property": "magnetic ordering temperature, exchange couplings and magnons", "method": {"name": "r²SCAN linear response, with a classical Monte Carlo", "program": "The DFT code and UppASD 6.0.2"}, "notes": ["The spins are turned slightly, with all the electrons free to relax, and the energy is mapped on E = −Σ J e·e over pairs of unit vectors, so a positive J favours parallel spins.", "The response is on a k-mesh of 120 points, with 372 empty bands and a smearing of 0.1 eV.", "The Curie–Weiss temperature is much rougher than an ordering temperature, and can have the wrong sign where couplings compete.", "An element's sites are numbered as they come in the structure.", "The remaining notes are on the crystal's structure and ground state.", "r²SCAN leaves the 4f electron of trivalent Ce at the Fermi level, which can make an insulator a metal. A partly filled 4f shell has several states in r²SCAN, and a calculation can end in one that is up to 0.1 eV per atom above the lowest.", "r²SCAN can give a metal moments that are too large, or that the real one lacks, and can choose the wrong order."], "caution": "Some of these results are doubtful; see the notes after them.", "values": {"curie_temperature_K": null}, "structure": {"cell": {"a": 5.01, "c": 36.908}, "sites": [["Ce", "6c", 0, 0, 0.3548], ["Ce", "6c", 0, 0, 0.4432], ["Ni", "6c", 0, 0, 0.1106], ["Ni", "6c", 0, 0, 0.2231], ["Ni", "18h", 0.1658, 0.8342, 0.723], ["Zn", "3a", 0, 0, 0], ["Zn", "9d", 0.5, 0, 0.5]], "relaxed_in": "r²SCAN", "starting_structure": "a measured one from the Crystallography Open Database"}, "ground_state": {"method": "r²SCAN", "program": "dft", "energy_above_hull_meV_per_atom": 42, "magnetic_order": "ferromagnetic", "kind_of_order_is_decided_in_this_method": false}, "notes_on_the_results": {"notes": ["Because of the f moments of Ce, none of the figures below is given as a value.", "In this calculation it is a metal. Its spins are Ce1 0.44 and Ce2 0.61 μB, with what they induce around them. Its k-mesh is coarser than usual, since the response on the usual one is too large for what a run is given here, so the couplings are less well converged. Spin–orbit coupling is left out, and the functional describes the f moments of Ce badly, so what follows may be far from the truth.", "The chief couplings in meV, each with the first atom's number of such neighbours: Ce1–Ce2 +2.89 (1 at 3.26 Å), +0.59 (6 at 5.98 Å); Ce1–Ce1 +2.67 (3 at 3.30 Å), +0.52 (6 at 5.01 Å); Ce2–Ce2 +4.00 (1 at 4.20 Å), +1.93 (2 at 5.01 Å), +0.46 (4 at 5.01 Å). They are chosen by strength, number and nearness, and the strongest left out is Ce2–Ce2 −0.60 (2 at 6.53 Å), −0.33 (4 at 6.53 Å).", "All of one atom's couplings add up to: Ce1 +15.6, Ce2 +10.9 meV. The model fades them out between 7 and 14 Å, and each sum is of the faded ones, though the chief couplings are given whole. Couplings that aren't listed change these sums markedly. Pairs that the crystal's symmetry relates have different couplings in this order, which no Heisenberg model on a rigid lattice would give. The couplings are therefore averaged for all but the magnons, and then add up to: Ce1 +15.6, Ce2 +10.9 meV.", "In the model this order is stable against every small turn, so no spiral, canting or other order lies lower.", "In a classical Monte Carlo (UppASD) it orders at 34 K, against 53 K in mean field. In one direction its order has next to no stiffness, since its layers or chains are hardly coupled or since couplings cancel, and a lone layer or chain of such spins never quite orders. So the Monte Carlo's figure is only an estimate: the temperature at which the order spreads across the finite sample that was simulated, or across one of its layers. Whether and where the real crystal orders would depend on its anisotropy and on quantum fluctuations, which are left out. The Curie–Weiss temperature is +47 K.", "Magnons, by UppASD's linear spin-wave theory without anisotropy: their band is 101 meV wide, and the stiffness D of ħω = Dq² is 70 meV Å², the geometric mean of three principal values that run from 35 to 160. That is an exchange stiffness A of 0.22 pJ/m. The higher magnons would be broadened by the electrons' spin flips. The model holds these small moments at a fixed size, so its magnons may be far off.", "The remaining notes are on the crystal's structure and ground state.", "The magnetic order is undecided, since the lowest states are too close to rank with confidence."]}, "run_times": {"this_property": ["r²SCAN single point (36 atoms, 36 k-points, spin-polarised, light settings): 33 s on 16 vCPUs (AMD EPYC).", "r²SCAN single point with exchange couplings, out of memory (36 atoms, 200 k-points, spin-polarised): 28 s on 16 vCPUs (AMD EPYC).", "r²SCAN single point with exchange couplings (36 atoms, 120 k-points, spin-polarised): 2.0 h on 32 vCPUs (AMD EPYC).", "UppASD, classical Heisenberg Monte Carlo temperature scan with the model's ground state and spin waves (8 spins and 726 couplings per cell, supercells of some thousands of spins): 47 s on 16 vCPUs (AMD EPYC).", "Together these used 65 vCPU-hours."]}}